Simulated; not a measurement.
{"formula": "TlFeP3O9", "space_group": "P1", "property": "refractive index and optical absorption", "method": {"name": "r²SCAN+U by independent particles, moved to HSE06's gap, without excitons, local fields, phonons or spin–orbit coupling", "program": "dft", "known_error": "We have no test on magnets, and in our tests on 54 other crystals with direct gaps over 1.2 eV, it missed the refractive index measured below the gap by 3% on average."}, "notes": ["In a magnet one shift for all transitions is crude, and those within an ion's own shell, which colour many such crystals, are missing. If p, d or f levels of Tl form a band edge, spin–orbit coupling mixes them, which can brighten a weak or forbidden transition, though not one that parity forbids, and can shrink the spread between polarisations.", "Spin–orbit coupling, which is left out, narrows the band gap by an estimated 0.27 eV, and may move the onsets by as much.", "The onsets share the error of HSE06's gap. In our tests on 44 magnetic insulators of 3d metals, HSE06 missed the measured gap, mostly an edge of absorption, by 0.7 eV on average, and was usually too wide.", "The remaining notes are on the crystal's structure and ground state.", "In our tests on oxides, the gap in r²SCAN with a U missed measured ones by 0.5 eV on average, and was about as often too wide as too narrow.", "With spin–orbit coupling a gap in r²SCAN+U is usually too narrow, so it needn't be nearer the real one than the gap without.", "r²SCAN+U can choose the wrong magnetic order, or give one to a crystal that really has none.", "With a U, an order of the d orbitals can distort a crystal far more than it really does."], "caution": "The crystal's structure or ground state is in some doubt; see the notes after the results.", "structure": {"cell": {"a": 6.452, "b": 6.478, "c": 6.504, "alpha": 107.33, "beta": 107.38, "gamma": 107.54}, "sites": [["Tl", "1a", 0, 0, 0], ["Fe", "1a", 0.5084, 0.508, 0.5097], ["P", "1a", 0.4056, 0.9903, 0.5482], ["P", "1a", 0.5475, 0.4065, 0.9894], ["P", "1a", 0.9882, 0.5477, 0.4055], ["O", "1a", 0.1305, 0.7954, 0.3975], ["O", "1a", 0.1479, 0.426, 0.4481], ["O", "1a", 0.3959, 0.1338, 0.7928], ["O", "1a", 0.42, 0.4444, 0.1431], ["O", "1a", 0.4467, 0.1458, 0.4227], ["O", "1a", 0.5655, 0.8707, 0.6016], ["O", "1a", 0.6063, 0.5697, 0.8748], ["O", "1a", 0.7936, 0.3948, 0.1338], ["O", "1a", 0.8683, 0.5982, 0.5655]], "relaxed_in": "r²SCAN+U (U = 2.5 eV on Fe)", "starting_structure": "a guess, made by putting other elements into another crystal's structure, and relaxing or resizing it with learned potentials"}, "values": {"refractive_index_at_long_wavelengths": 1.62, "electronic_permittivity": 2.63, "refractive_index_at_589_nm": 1.64, "birefringence_at_long_wavelengths": 0.005, "birefringence_at_589_nm": 0.005, "abbe_number": 48, "onset_of_direct_absorption_at_1_per_μm_eV": 5.82, "onset_above_band_gap_eV": 1.8, "onset_of_direct_absorption_at_10_per_μm_eV": 6.76, "direct_absorption_at_589_nm_per_μm": 0, "efficiency_of_an_ideal_solar_cell_0.5_μm_thick_by_direct_absorption_percent": 0.0}, "ground_state": {"method": "r²SCAN+U", "program": "dft", "energy_above_hull_meV_per_atom": 0, "magnetic_order": "antiferromagnetic"}, "notes_on_the_results": {"notes": ["Every transition is moved up by 0.67 eV, which makes the least direct gap 4.03 eV, as in HSE06. That is also its band gap, to within 0.02 eV.", "The transition across r²SCAN+U's least direct gap is forbidden or nearly so: its Kane energy 2|p|²/m is under 0.01 eV. The first transition at that point whose mean Kane energy is 1 eV or more lies 2.78 eV higher.", "Direct absorption that is under 1 per μm, but can still matter in a thick piece, begins at the least direct gap of 4.03 eV.", "Some polarisation reaches 1 per μm at 5.71 eV, and at 5.93 eV all of them do, a spread of 0.22 eV. The first polarisation lies at 47° from c and the last at 52° from b, 62° apart. In between, the strongest absorption falls back to 1.6 per μm, at 5.87 eV.", "Up to 11 eV, the mean ε₂, smoothed by 0.1 eV, has peaks of 1.9 at 7.0 eV and 2.8 at 8.4 eV.", "The remaining notes are on the crystal's structure and ground state.", "The crystal's structure is within 0.1 Å of space group R3.", "The crystal's relaxation began in space group R3 with 14 atoms in the primitive cell, and didn't keep that symmetry."]}, "run_times": {"this_property": ["HSE06 single point with band energies (28 atoms, 12 k-points, bands at 6 k-points, spin-polarised): 1.9 min on 16 vCPUs (Intel Xeon).", "r²SCAN+U single point with independent-particle optics (28 atoms, 90 k-points, 200 bands, k·p interpolation between the k-points, spin-polarised): 2.7 min on 16 vCPUs (Intel Xeon).", "r²SCAN+U single point with independent-particle optics (28 atoms, 90 k-points, 1 k-point for the optics, 57 empty bands, spin-polarised): 3.1 min on 16 vCPUs (Intel Xeon).", "Together these used 2.1 vCPU-hours."]}}